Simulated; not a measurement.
{"formula": "GeO2", "space_group": "Ama2", "property": "orbital make-up of the electronic states", "method": {"name": "r²SCAN, with Löwdin's projections of the states", "program": "our DFT code", "known_error": "In our tests on 61 crystals, our DFT code and VASP agreed within 0.05 eV on a centre and 1 point on a share nine times in ten, but another choice of orbitals often changes a share by 10 to 60% of itself, and typically moves a centre by 0.1 eV, or by 0.3 for an early metal's d and 0.7 for a metal's p."}, "notes": ["Our DFT code projects the states on free atoms' orbitals, made orthogonal by Löwdin's method, and our own script averages over energy, so counts and shares are approximate.", "A shell's centre is the mean energy of the middle 80% of its filled states, over all its element's atoms, and its marks are the means around their 10% and 90% points. Its count includes its share of the bonds, so a formally empty shell has one too.", "What a shell has below the lowest energy that is counted, as in the 2s bands of N, O and F, is left out, so its count can be short.", "Energies are from the valence-band top, and states are counted down to −12 eV, or −17 for Ge 4s. A shell may have gaps between its marks, so its centre is a mean and needn't be a level. Weight in a distant band can pull a mark far out, and the centre too.", "The shares of the highest filled and the lowest empty state are means over any states that are degenerate with them. Those within 0.3 eV can differ, since a flatter band nearby can outweigh that state.", "The rest of the states lies in shells that aren't named, such as most elements' outer s, or in no orbital, as between the atoms.", "The remaining notes are on the crystal's structure and ground state.", "The gap in r²SCAN is typically 20 to 30% too narrow, by our tests."], "structure": {"cell": {"a": 8.597, "b": 8.957, "c": 5.077}, "sites": [["Ge", "8c", 0.0637, 0.1642, 0], ["O", "4a", 0, 0, 0.1516], ["O", "4b", 0.25, 0.1524, 0.8664], ["O", "8c", 0.0639, 0.3032, 0.2396]], "relaxed_in": "r²SCAN", "starting_structure": "a calculated one from the Alexandria database"}, "values": {"filled_shells": {"Ge 4s": {"electrons_per_atom": 0.5, "centre_eV": -7.05, "lower_mark_eV": -8.3, "upper_mark_eV": -4.2}, "Ge 4p": {"electrons_per_atom": 0.9, "centre_eV": -3.56, "lower_mark_eV": -5.8, "upper_mark_eV": -1.3}, "O 2p": {"electrons_per_atom": 5.0, "centre_eV": -1.74, "lower_mark_eV": -5.7, "upper_mark_eV": -0.2}}, "shares_within_0.3_eV_of_the_valence_band_top_percent": {"O 2p": 98, "Ge 4p": 1, "the rest": 2}, "shares_within_0.3_eV_of_the_conduction_band_bottom_percent": {"Ge 4s": 55, "O 2p": 20, "Ge 4p": 3, "the rest": 22}, "shares_of_the_highest_filled_state_percent": {"O 2p": 99, "the rest": 1}, "shares_of_the_lowest_empty_state_percent": {"Ge 4s": 58, "O 2p": 19, "the rest": 23}}, "ground_state": {"method": "r²SCAN", "program": "our DFT code", "energy_above_hull_meV_per_atom": 80, "magnetic_order": "none"}, "notes_on_the_results": {"notes": ["The remaining notes are on the crystal's structure and ground state.", "The crystal lies 80 meV per atom above another structure of this formula, one from the Materials Project in space group P4_2/mnm."]}, "run_times": {"this_property": ["Our DFT code, r²SCAN single point with density of states (12 atoms, 108 k-points, 1,183-point k-mesh for the density of states): 24 s on 16 vCPUs (AMD EPYC)."]}}